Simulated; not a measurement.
{"property": "how strain changes a hop's barrier", "host": "zinc-blende GaP", "formula": "GaP", "defect": "Ge on a site of Ga paired with a vacancy of Ga", "symbol": "Ge_Ga–v_Ga", "method": "Plane-wave PAW DFT, in a supercell of 256 sites with one k-point away from Γ, Gaussian smearing of 0.01 eV and no symmetry, at 0 K and without vibrations, dispersion or spin–orbit coupling. The starts are the lowest form and the highest saddle of the lowest path for long-range travel that a search with elastic bands had found in r²SCAN, without strain and with an older build. That path keeps the vacancy within 5.4 Å of the guest. r²SCAN relaxed the atoms to 0.005 eV/Å without strain, and to 0.01 at each strain of the series. The saddle, to twice those forces, came from a minimum-mode search that tested its curvature and order once but not its ends, and was mostly followed by relaxations across that mode and our own Newton steps along it. HSE06 and PBEsol each moved the atoms again, without strain. Each method has its own lattice and elastic constants, and its cutoff's middle is 450 eV in r²SCAN, 390 eV in HSE06 and 390 eV in PBEsol. Each relaxed cell was searched for lower electronic states. A strained one starts from the unstrained structure and magnetic order, so another form may come lower under strain. Dipoles come from the stress less the perfect supercell's, averaged over the defect's own symmetry. Charged formation energies have Kumagai and Oba's correction, with r²SCAN's static permittivity and its slope in the strain. Their dipoles take the band edge's own slope, in place of the program's estimated offset. A barrier is a plain difference of energies.", "known_error": "This kind missed its check against measurements. The main methods missed five measured migration volumes, all small, by 93% of their mean size on average. Only one was in a host with a gap, germanium, where r²SCAN has the right sign but over twice the size. No saddle's anisotropy was checked. A migration volume can depend on the supercell's size, mostly in oxides and Ge. In r²SCAN a larger supercell changed 13 of 77 migration volumes by over 10% and 0.5 Å³, with a median of 19% among those. Ten of them were among the 32 in oxides, and two among the five in Ge.", "definitions": "Strain and stress are positive in tension. The conventional cell's a lies along x and its b in the plane of x and y, and tensors are listed as xx, yy, zz, yz, xz and xy. The elastic dipole is minus the formation energy's slope in the strain, with the atoms' chemical potentials fixed. The relaxation volume is that energy's slope in the pressure, where 1 Å³ is 6.24 meV/GPa. It's the crystal's change of volume at a fixed number of sites. An atom's listed neighbours are only its nearest, and may leave out bonds that are over about a tenth longer. So these volumes and the series leave out the new site that a vacancy's atom may take elsewhere, which its formation volume and enthalpy would include. A charged defect's values depend on where its electrons go, and have the Fermi level tied to the valence band's top unless they name the conduction band. Where a strain splits either edge, dipoles and slopes take its mean. The barrier is the saddle's energy over the lowest form's, which needn't lie beside it, and leaves out the defect's formation. The migration dipole is the saddle's less the mean over the lowest form's orientations, and a positive migration volume means that pressure raises the barrier. Under biaxial strain the crystal is a film on the named plane with a free face, and under uniaxial stress a bar along the named direction with free sides, both by linear elasticity. Slopes are for the printed orientation under each equivalent plane or direction. The series takes at each sign the one that lowers the energy most, as if the defect could turn, and does so for the form and the saddle separately, so it gives the easiest copy of this hop, which needn't be enough for long-range travel. The barrier's slopes hold only while a strain splits the lowest form's orientations by less than kT.", "notes": ["This charge needn't be the stable one at a given Fermi level.", "At a biaxial strain of -2% in r²SCAN, the saddle may have changed its form, as an atom moved 0.49 Å."], "host_crystal": {"space_group": "F-43m", "a_b_c_Å": {"r²SCAN": [5.452, 5.452, 5.452], "HSE06": [5.465, 5.465, 5.465], "PBEsol": [5.438, 5.438, 5.438]}, "volume_per_atom_Å3": {"r²SCAN": 20.26, "HSE06": 20.4, "PBEsol": 20.1}, "bulk_modulus_GPa": {"r²SCAN": 88, "HSE06": 88, "PBEsol": 85}, "elastic_constants_in_r²SCAN_GPa": {"C11": 142, "C12": 61, "C44": 73}, "band_gap_eV": {"r²SCAN": 1.85, "HSE06": 2.27, "PBEsol": 1.46}, "gap_under_pressure_meV_per_GPa": {"r²SCAN": -19.1, "HSE06": -20.1, "PBEsol": -21.1}}, "lowest_form": {"charge": -2, "net_spin_μB": 0, "structure_in_r²SCAN": {"point_group_within_0.04_Å": "m", "in_words": "One Ge has 4 P at 2.30 to 2.38 Å, and lies on a site of Ga, which in the perfect crystal has 4 neighbours at a mean 2.36 Å. A site of Ga, which in the perfect crystal has 4 neighbours at a mean 2.36 Å, is empty, with 4 P at 2.15 to 2.16 Å from its middle.", "nearest_atoms_Å": ["Ge -1.34 -1.34 -0.04", "P 2.57 2.57 -1.21", "P 0.11 2.59 1.27", "P 2.59 0.11 1.27", "P 0.08 0.08 -1.18", "P -2.75 -2.75 -1.32", "P -2.71 -0.03 1.39", "P -0.03 -2.71 1.39"]}, "Bader_charges_and_volumes_in_r²SCAN": "Ge +0.75 e and 17.0 Å³; the perfect host's Ga +0.92 e and 14.7 Å³; the perfect host's P -0.92 e and 25.8 Å³", "elastic_dipole_eV": {"r²SCAN": [-6.9, -6.9, -7.4, -0.1, -0.1, 0.2], "HSE06": [-7.2, -7.2, -7.8, -0.1, -0.1, 0.3], "PBEsol": [-9.0, -9.0, -9.4, -0.2, -0.2, 0.1]}, "relaxation_volume_Å3": {"r²SCAN": -12.9, "HSE06": -13.5, "PBEsol": -17.3}, "relaxation_volume_with_the_Fermi_level_at_the_conduction_band_Å3": {"r²SCAN": -6.7, "HSE06": -7.0, "PBEsol": -10.5}}, "saddle": {"charge": -2, "net_spin_μB": 0, "structure_in_r²SCAN": {"point_group_within_0.04_Å": "m", "in_words": "One Ge lies between the sites, with 1 P at 2.24 Å and 4 P at 2.66 to 2.67 Å. A site of Ga, which in the perfect crystal has 4 neighbours at a mean 2.36 Å, is empty, with 1 P at 2.11 Å, 2 P at 2.30 Å and 1 P at 2.93 Å from its middle. A site of Ga, which in the perfect crystal has 4 neighbours at a mean 2.36 Å, is empty, with 4 P at 2.16 to 2.29 Å from its middle. The host's other largest moves are P by 0.57 Å.", "nearest_atoms_Å": ["Ge -0.01 -0.01 0.35", "P -2.57 -2.57 -1.42", "P 2.63 2.63 -1.39", "P 0.34 0.34 -1.83", "P -0.07 2.52 1.19", "P 2.52 -0.07 1.19", "P -2.54 0.07 1.19", "P 0.07 -2.54 1.19"]}, "Bader_charges_and_volumes_in_r²SCAN": "Ge +0.76 e and 16.9 Å³", "elastic_dipole_eV": {"r²SCAN": [-9.7, -9.7, -1.1, -0.6, -0.6, -1.4], "HSE06": [-10.5, -10.5, -1.7, -0.6, -0.6, -1.2], "PBEsol": [-11.2, -11.2, -3.8, -0.9, -0.9, -1.4]}, "relaxation_volume_Å3": {"r²SCAN": -12.5, "HSE06": -13.8, "PBEsol": -16.5}, "relaxation_volume_with_the_Fermi_level_at_the_conduction_band_Å3": {"r²SCAN": -6.4, "HSE06": -7.4, "PBEsol": -9.7}}, "hop": {"largest_moves_between_its_ends": "Ge by (2.6, 2.6, 0.0) Å", "barrier_eV": {"r²SCAN": 2.31, "HSE06": 2.41, "PBEsol": 2.04}, "migration_dipole_eV": {"r²SCAN": [-2.7, -2.7, 5.9, -0.6, -0.6, -1.4], "HSE06": [-3.1, -3.1, 5.7, -0.6, -0.6, -1.2], "PBEsol": [-2.1, -2.1, 5.4, -0.9, -0.9, -1.4]}, "migration_volume_Å3": {"r²SCAN": 0.4, "HSE06": -0.3, "PBEsol": 0.7}, "slopes_of_the_barrier": {"meV_per_%_of_biaxial_strain": {"(0 0 1)": {"r²SCAN": 104, "HSE06": 111, "PBEsol": 90}, "(0 1 0), (1 0 0)": {"r²SCAN": -55, "HSE06": -52, "PBEsol": -51}}, "meV_per_%_of_strain_under_uniaxial_stress": {"[1 1 0]": {"r²SCAN": 65, "HSE06": 66, "PBEsol": 59}, "[1 -1 0]": {"r²SCAN": 37, "HSE06": 42, "PBEsol": 29}, "[1 0 -1], [0 1 -1]": {"r²SCAN": -34, "HSE06": -32, "PBEsol": -34}, "[0 1 1], [1 0 1]": {"r²SCAN": -20, "HSE06": -19, "PBEsol": -16}}}, "classical_rates_with_an_assumed_prefactor_of_1e13_per_s": {"at_400_°C": {"log10_of_hops_per_s": {"r²SCAN": -4.3, "HSE06": -5.1, "PBEsol": -2.2}, "factor_at_1_GPa_of_pressure": {"r²SCAN": 0.96, "HSE06": 1.0, "PBEsol": 0.92}, "range_of_the_methods_in_decades": 2.8}}}, "agreement_of_the_methods": "Each of the defect's volumes and slopes has 3 methods. Of the 11 that aren't close to zero, they differ on the sign of 1 (the migration volume), and their range is a median 24% of the largest size.", "series_in_r²SCAN": {"hydrostatic_pressure": {"volume_change_%": [-1.5, 0.0, 1.5], "pressure_GPa": [1.36, 0.0, -1.27], "lowest_form": {"mean_distance_from_Ge_to_its_4_nearest_P_Å": [2.346, 2.356, 2.366], "mean_distance_from_an_empty_site_of_Ga_to_its_neighbours_Å": [2.115, 2.15, 2.184]}, "saddle": {"mean_distance_from_Ge_to_its_1_nearest_P_Å": [2.23, 2.239, 2.249], "mean_distance_from_an_empty_site_of_Ga_to_its_neighbours_Å": [2.301, 2.325, 2.349]}, "barrier_eV": [2.309, 2.307, 2.303]}, "biaxial_strain_on_(0 0 1)_unless_another_is_named": {"strain_%": [-2.0, -1.0, 0.0, 1.0, 2.0], "stress_GPa": [-3.24, -1.57, 0.0, 1.46, 2.83], "volume_change_per_unit_strain": 1.15, "lowest_form": {"plane": ["(0 1 0)", "(0 1 0)", null, "(0 0 1)", "(0 0 1)"], "mean_distance_from_Ge_to_its_4_nearest_P_Å": [2.339, 2.347, 2.356, 2.362, 2.367], "mean_distance_from_an_empty_site_of_Ga_to_its_neighbours_Å": [2.103, 2.126, 2.15, 2.179, 2.208]}, "saddle": {"plane": ["(0 0 1)", "(0 0 1)", null, "(0 1 0)", "(0 1 0)"], "mean_distance_from_Ge_to_its_1_nearest_P_Å": [2.205, 2.24, 2.239, 2.249, 2.259], "mean_distance_from_an_empty_site_of_Ga_to_its_neighbours_Å": [2.296, 2.306, 2.325, 2.343, 2.362]}, "barrier_eV": [2.132, 2.205, 2.307, 2.249, 2.174]}, "uniaxial_stress_along_[1 1 0]_unless_another_is_named": {"strain_%": [-1.0, 0.0, 1.0], "stress_GPa": [-1.52, 0.0, 1.45], "volume_change_per_unit_strain": 0.56, "lowest_form": {"direction": ["[0 1 1]", null, "[1 1 0]"], "mean_distance_from_Ge_to_its_4_nearest_P_Å": [2.352, 2.356, 2.358], "mean_distance_from_an_empty_site_of_Ga_to_its_neighbours_Å": [2.139, 2.15, 2.164]}, "saddle": {"direction": ["[1 1 0]", null, "[1 0 -1]"], "mean_distance_from_Ge_to_its_1_nearest_P_Å": [2.239, 2.239, 2.247], "mean_distance_from_an_empty_site_of_Ga_to_its_neighbours_Å": [2.312, 2.325, 2.332]}, "barrier_eV": [2.244, 2.307, 2.277]}}, "run_times": ["r²SCAN relaxation and search for lower states of the perfect supercell, in the DFT code (256 atoms): 176 s on 32 vCPUs (AMD EPYC).", "r²SCAN relaxation and search for lower states, in the DFT code (255 atoms): 595 s on 32 vCPUs (Intel Xeon).", "r²SCAN relaxations and searches for lower states under strain of the perfect supercell, in the DFT code, 6 runs (256 atoms): 302 to 649 s each on 32 vCPUs (AMD EPYC).", "r²SCAN relaxations and searches for lower states under strain, in the DFT code (255 atoms): 1,835 s on 32 vCPUs (AMD EPYC).", "r²SCAN saddle search and search for lower states, in the DFT code (255 atoms): 923 s on 32 vCPUs (AMD EPYC).", "r²SCAN saddle searches and searches for lower states under strain, in the DFT code (255 atoms): 3,617 s on 32 vCPUs (AMD EPYC).", "HSE06 relaxation and search for lower states of the perfect supercell, in the DFT code (256 atoms): 56 s on one H200.", "HSE06 relaxation and search for lower states, in the DFT code (255 atoms): 59 s on one H100.", "HSE06 saddle search and search for lower states, in the DFT code (255 atoms): 83 s on one H100.", "PBEsol relaxation and search for lower states of the perfect supercell, in the DFT code (256 atoms): 196 s on 16 vCPUs (AMD EPYC).", "PBEsol relaxation and search for lower states, in the DFT code (255 atoms): 379 s on 16 vCPUs (Intel Xeon).", "PBEsol saddle search and search for lower states, in the DFT code (255 atoms): 828 s on 16 vCPUs (Intel Xeon)."]}